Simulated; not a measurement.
{"formula": "MgGaRhO4", "space_group": "P4_122", "property": "effective masses", "method": {"name": "r²SCAN without spin–orbit coupling or phonons, as the bare bands' conductivity masses, averaged over each edge's carriers at 300 K", "program": "The DFT code and BoltzTraP2 26.3.1"}, "notes": ["A carrier's mass is the harmonic mean over directions.", "The distance to the next band is the least at one k-point, among the states within 0.1 eV of the edge.", "The remaining notes are on the crystal's structure and ground state.", "In our tests on compounds of Rh, Ir, Pd, Pt or Au with oxygen or a halogen, the gap in r²SCAN was typically 30 to 50% narrower than HSE06's, which may itself be too wide."], "caution": "Some of these results are doubtful; see the notes after them.", "structure": {"cell": {"a": 5.971, "c": 8.437}, "sites": [["Mg", "4c", 0.2539, 0.2539, 0.375], ["Ga", "4a", 0, 0.2421, 0], ["Rh", "4b", 0.5, 0.2419, 0], ["O", "8d", 0.0144, 0.2426, 0.7632], ["O", "8d", 0.2429, 0.47, 0.992]], "relaxed_in": "r²SCAN", "starting_structure": "a calculated one from the Open Quantum Materials Database"}, "values": {"electron_mass_mₑ": 1.2, "electron_masses_by_direction_mₑ": {"in the ab plane": 0.79, "along c": 19}, "electron_density_of_states_mass_mₑ": 2.6, "effective_density_of_conduction_states_at_300_K_per_cm3": 1e+20, "conduction_bottom_at": "M", "distance_to_the_next_conduction_band_eV": 0.0, "hole_mass_mₑ": 4.0, "hole_masses_by_direction_mₑ": {"in the ab plane": 4.2, "along c": 3.8}, "hole_density_of_states_mass_mₑ": 4.4, "effective_density_of_valence_states_at_300_K_per_cm3": 2.3e+20, "valence_top_at": "M", "distance_to_the_next_valence_band_eV": 0.03}, "ground_state": {"method": "r²SCAN", "program": "dft", "energy_above_hull_meV_per_atom": 9, "magnetic_order": "none"}, "notes_on_the_results": {"notes": ["The gap of these bands, 2.14 eV, is well under HSE06's with spin–orbit coupling, 3.72, but HSE06 can overstate the gaps of such compounds, so either may be the nearer.", "The remaining notes are on the crystal's structure and ground state.", "The crystal lies 9 meV per atom above another structure of this formula, one from OQMD in space group P4_122 too but with its atoms arranged differently."], "on_the_method": {"known_error": "We have no test on bands as narrow as its holes', whose masses depend strongly on the functional, and whose real carriers often hop as small polarons."}}, "run_times": {"this_property": ["r²SCAN single point with band energies, 5 runs (28 atoms, 36 k-points): from 14 s (bands at 30 k-points) to 79 s (bands at 320 k-points) on 16 vCPUs (AMD EPYC), summing to 4.1 min.", "r²SCAN single point with band energies (28 atoms, 36 k-points, bands at 1 k-point): 17 s on 4 vCPUs (AMD EPYC).", "BoltzTraP2, band interpolation and Boltzmann transport (28 atoms, 12 bands, 347 irreducible k-points): 6 s on 4 vCPUs (AMD EPYC).", "Together these used 67 vCPU-minutes."]}}